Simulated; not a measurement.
{"material": "amorphous Zr₅₈Hf₄₂ oxide", "nominal_atomic_percent": {"Hf": 14.0, "O": 66.67, "Zr": 19.33}, "how_its_cells_were_made": "The learned potential PET-MAD-S 1.6 cooled 6 melts of about 100 atoms (starting temperature 4200 to 4500 K) at 93 to 290 K/ps, with its pressure corrected to DFT's, to 45% of their starting temperature, and then to 300 K in a few ps. VASP, in r²SCAN+rVV10 without spin, then relaxed each glass's atoms and volume at 0 K. Springs kept the hot anions from pairing. So fast a quench leaves more disorder than a real glass has, and the composition may really crystallise or unmix.", "cells": 6, "density": {"method": "The volume that VASP's r²SCAN+rVV10 gave after the learned potential's quench.", "known_error": "It was 4% from the measured density (root mean square) in 45 oxide glasses and dense films.", "g_per_cm3": 7.19}, "thermal_conductivity": {"method": "Calculated by the harmonic theory of Allen and Feldman, in r²SCAN+rVV10 without spin, by our plane-wave PAW DFT code. That relaxed each cell's atoms again at its volume, to 0.003 eV/Å, and found its force constants by perturbation theory, at 500 eV and Γ. They were interpolated to 4×4×4 wavevectors, with the long-ranged forces of the Born charges. A mode's diffusivity sums its couplings to the others by the heat flux, and we gave that sum's delta function a Gaussian's standard deviation of 1.1 to 1.2 meV, which is four spacings of the lower half of the modes. The modes have Bose–Einstein statistics, and the structure is frozen at every temperature. Anharmonicity, the long free paths of sound waves, any electrons' heat and a film's interfaces are left out.", "known_error": "It usually reads low, and it failed its check on films. For about 55 bulk oxide glasses at room temperature, it gave a median 0.8 of the measured value, and 0.65 to 1.1 for eight in ten. About a quarter of those were measured as diffusivities, which we multiplied by our own heat capacities. For 19 oxide and nitride films the median was 0.8 too, but that range was 0.5 to 1.6, and it predicted the changes between one laboratory's films no better than assuming none. In–Zn and In–Ga–Zn oxides read 0.45 to 0.75, and no oxide of Hf or Zr could be checked. Other temperatures are nearly unchecked, and the cold values can be much lower still, as Si₃N₄'s was at 100 K.", "numerical_tests": "In tests on three to fourteen oxide cells each, other k-points, a higher cutoff or HSE06 moved the value at 300 K by under 2%. Twice the atoms moved Al₂O₃'s by 2%, and SiO₂'s by −1 ± 8%. VASP's force constants, with our own sum, agreed within 3% in two cells.", "cautions": ["Some of these results are doubtful; see the notes after them."], "at_300_k_w_per_m_k": 0.939, "its_standard_error_over_the_cells": 0.01, "by_cell_at_300_k_w_per_m_k": {"1": 0.965, "2": 0.908, "3": 0.96, "4": 0.956, "5": 0.913, "6": 0.933}, "thermal_diffusivity_at_300_k_mm2_per_s": 0.368, "by_temperature_w_per_m_k": {"100 K": 0.448, "150 K": 0.635, "200 K": 0.773, "250 K": 0.871, "300 K": 0.939, "400 K": 1.02, "500 K": 1.07, "600 K": 1.1}, "notes_on_the_results": {"cautions": ["In cells 1 and 2, some interpolated modes away from Γ are imaginary, and are left out."]}}, "minimum_thermal_conductivity": {"method": "Cahill and Pohl's formula, for comparison, with the speeds of sound from Voigt's averages of VASP's r²SCAN+rVV10 elastic constants. For those a learned potential proposed how the ions follow a strain.", "known_error": "For about 75 oxides and nitrides, the value at 300 K was a median 1.0 times the measured one, and 0.7 to 1.6 for eight in ten. Such cells' Young's moduli average about a fifth under the measured ones, so the speeds are probably a tenth low.", "longitudinal_and_transverse_speeds_km_per_s": [5.33, 2.72], "at_300_k_w_per_m_k": 0.99, "at_high_temperature_w_per_m_k": 1.1}, "thermodynamics": {"method": "Our harmonic sums over the same r²SCAN+rVV10 modes of our DFT code, at constant volume.", "known_error": "They weren't checked against measurements. They leave out anharmonicity, expansion, the glass transition and the configurational entropy.", "heat_capacity_j_per_g_k": {"100 K": 0.142, "150 K": 0.219, "200 K": 0.279, "250 K": 0.323, "300 K": 0.356, "400 K": 0.396, "500 K": 0.419, "600 K": 0.433}, "vibrational_entropy_at_300_k_j_per_k_and_mole_of_atoms": 19.5, "zero_point_energy_mev_per_atom": 67.7}, "vibrations": {"method": "Our sums over the same harmonic r²SCAN+rVV10 modes and Allen–Feldman diffusivities of our DFT code, with the cells pooled. A participation ratio is 1 where all atoms share a mode's energy equally.", "known_error": "They weren't checked against measurements. In four cells of various glasses, VASP's wavenumbers agreed within about 5 cm⁻¹ (root mean square). So small a cell describes the lowest band poorly, and overstates a localised mode's participation ratio.", "columns": ["per cent of the modes", "their mean diffusivity in mm²/s", "per cent of the conductivity at 300 K", "their mean participation ratio at Γ", "per cent of the infrared intensity at Γ, by the Born charges of every cell"], "by_wavenumber_per_cm": {"0 to 50": [1.4, 1.001, 5.0, 0.18, 0.1], "50 to 100": [6.6, 0.521, 12.2, 0.23, 0.9], "100 to 150": [9.2, 0.438, 14.0, 0.27, 1.7], "150 to 200": [8.8, 0.405, 12.0, 0.36, 3.4], "200 to 250": [8.9, 0.363, 10.5, 0.39, 8.2], "250 to 300": [8.8, 0.326, 8.9, 0.41, 13.0], "300 to 350": [7.5, 0.311, 6.9, 0.41, 15.7], "350 to 400": [7.2, 0.318, 6.3, 0.38, 14.5], "400 to 450": [7.4, 0.325, 6.2, 0.37, 12.7], "450 to 500": [7.4, 0.313, 5.5, 0.35, 9.6], "500 to 550": [6.9, 0.289, 4.3, 0.33, 7.4], "550 to 600": [5.6, 0.283, 3.1, 0.31, 5.1], "600 to 650": [3.5, 0.263, 1.7, 0.28, 2.6], "650 to 700": [3.4, 0.294, 1.6, 0.31, 1.5], "700 to 750": [3.6, 0.245, 1.3, 0.25, 1.7], "750 to 800": [2.5, 0.165, 0.5, 0.16, 0.9], "800 to 850": [1.1, 0.081, 0.1, 0.07, 0.8], "850 to 900": [0.2, 0.072, 0.0, 0.02, 0.1], "900 to 950": [0.1, 0.011, 0.0, 0.01, 0.1]}}, "dielectric_response": {"method": "Perturbation theory in r²SCAN+rVV10 by our DFT code, on a shifted 2×2×2 mesh, with the ions' part from the harmonic modes at Γ. One soft mode can dominate that part in a cell, so these are medians over every cell.", "known_error": "These weren't themselves checked against measurements. In 356 oxide cells both constants were a median 2% above those of a method in VASP, whose static constant erred by about 25% against measured oxides. That one was 1.6 to 1.8 times too high for five of nine films with much La or Zr, and only 0.4 to 0.6 of the four highest measured constants, those of Nb₂O₅, SrTa₂O₆, LaLuO₃ and a bismuth borate.", "electronic_dielectric_constant": 4.66, "static_dielectric_constant": 24.8, "mean_born_charges_e": {"Hf": 5.11, "O": -2.56, "Zr": 5.15}}, "notes_on_the_results": {"remarks": ["1 of the 6 melts showed Bragg peaks at first, and ended amorphous only when cooled again, faster."]}, "run_times": ["r²SCAN+rVV10 relaxation, perturbation theory with a field and Allen–Feldman sums in our DFT code, 6 runs (99 to 102 atoms): 610 to 754 s each on 16 vCPUs (AMD EPYC)."]}